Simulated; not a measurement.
{"material": "amorphous Si₀.₈Hf₀.₂O₂ on Ge₇Sn", "family": "amorphous insulators on silicon, germanium and other cubic channels", "design": {"channel": "Ge7Sn", "host": "Si", "guest": "Hf", "share": 0.2, "nitrogen": 0}, "what": "one periodic stack of amorphous Si₀.₈Hf₀.₂O₂ and Ge₇Sn(001), with two interfaces", "formula": "Hf10Sn12Ge76O116Si40", "method": "A stack is periodic, with two abrupt interfaces on Ge₇Sn(001), and has no native oxide, interlayer, hydrogen or fixed charge. The insulator has just enough extra anions to take the electrons of the faces' cut bonds. The channel is an unstrained, ordered cell of eight atoms, and not a random alloy. The insulator was melted and quenched between the faces by the learned potential PET-MAD, with every mass set to 25 u, under restraints that keep the channel whole, its back bonds free of anions, the anions apart and the film unpolarised. Then r²SCAN relaxed it for up to about eight steps at one k-point, with the channel's inner planes held, and lined up the two sides by the potentials at their atoms. The insulator's edges are medians over 6 cells of the glass alone, which PET-MAD quenched and r²SCAN relaxed. They are from PBE0 with 1/ε∞ of exact exchange, in one snapshot of PET-MAD's zero-point and 300 K vibrations. The channel's edges are HSE06's at r²SCAN's lattice, with the valence edge raised as spin–orbit coupling raises r²SCAN's. The code is our DFT code, but for the channel's lattice and spin–orbit shift and the glass's ε∞, which are VASP's.", "check_against_measurements": {"summary": "This method failed its check, against internal photoemission from one group on 12 channels and photoemission from seven groups on silicon. Between channels, a change in the insulator's conduction edge over the channel's valence edge was 0.68 eV off (root mean square), where 0.5 was allowed and predicting no change gives 0.70. A change of insulator was 0.69 eV off for electrons, against 0.64, and 0.87 for holes, against 0.92. Without silica, both were about twice as far off as predicting no change. Against internal photoemission, the conduction edges of insulators other than silica lay 0.5 eV too low on silicon, on average, and 0.5 eV too high on germanium. Barriers for holes were 0.7 eV too high on average, and Al₂O₃'s and HfO₂'s on silicon 0.9 to 2.3 eV too high. Nine of the alloy channels weren't compared, SiGe among them. The channel's gap, which the barrier for electrons subtracts, is unchecked, as are the density, the permittivity and the bonds.", "properties": {}}, "caveats": ["The potential feels no long-range field, and it sets where the ions near the interface end up, and so the interface's dipole. Melting eight pairs again in r²SCAN moved their mean barriers by up to 0.7 eV, and the standard errors leave that out.", "A stack has a gap if r²SCAN gives it over 0.3 eV at its one k-point. The others are averaged in, and the mean is unsound if they are the majority.", "By our own rule, a cell is partly crystallised if its cations' strongest Bragg peak is over half a perfect crystal's. Glassy ones have 0.15 to 0.4 of it, and some lie between.", "The hybrid's gaps of these glasses can miss those of real films by about 2 eV either way. Silica's is 9.9 eV against a measured 8.9 (Afanas'ev and Stesmans, 2000)."], "caution": "Some of these results are doubtful; see the notes after them.", "this_stack": {"electron_barrier_ev": 4.107, "hole_barrier_ev": 4.83, "r2scan_gap_at_one_k_point_ev": 0.179}, "mean_of_all_stacks": {"electron_barrier_ev": 4.623, "hole_barrier_ev": 4.314, "percent_with_a_gap": 90.0}, "partly_crystallised": false, "strongest_bragg_peak_of_the_cations": 0.172, "mean_atom_of_the_channel_faces": {"bonds_to_insulator_anions": 1.875, "bonds_to_insulator_cations": 0.0, "bonds_along_the_face": 0.125, "share_with_under_four_bonds": 0.0}, "largest_force_left_ev_angstrom": 0.264, "quench_ps": 13.8, "structure_from_learned_potential": {"lattice_angstrom": [[11.592, 0.0, 0.0], [0.0, 11.592, 0.0], [0.0, 0.0, 34.198]], "sites_fractional": [["Ge", 0.0226, 0.0234, 0.4199], ["Ge", 0.2334, 0.2191, 0.4357], ["Ge", 0.0147, 0.4603, 0.4194], ["Ge", 0.2346, 0.7706, 0.4294], ["Ge", 0.5374, 0.0041, 0.4319], ["Ge", 0.8063, 0.2706, 0.4298], ["Ge", 0.5341, 0.5301, 0.4324], ["Ge", 0.7591, 0.7217, 0.4364], ["Ge", 0.1452, 0.3487, 0.3795], ["Sn", 0.3815, 0.1178, 0.3885], ["Ge", 0.1269, 0.8812, 0.3805], ["Sn", 0.3751, 0.6295, 0.3878], ["Ge", 0.6362, 0.3724, 0.3917], ["Sn", 0.8782, 0.131, 0.375], ["Ge", 0.6474, 0.8692, 0.3886], ["Sn", 0.8937, 0.6214, 0.3847], ["Ge", 0.0107, 0.259, 0.3348], ["Ge", 0.2531, 0.0004, 0.3395], ["Ge", 0.006, 0.7574, 0.339], ["Ge", 0.2502, 0.4972, 0.3411], ["Ge", 0.5076, 0.2558, 0.3442], ["Ge", 0.7441, 0.9913, 0.339], ["Ge", 0.5078, 0.7578, 0.3429], ["Ge", 0.7485, 0.4963, 0.3426], ["Ge", 0.125, 0.125, 0.298], ["Ge", 0.375, 0.375, 0.298], ["Ge", 0.125, 0.625, 0.298], ["Ge", 0.375, 0.875, 0.298], ["Ge", 0.625, 0.125, 0.298], ["Ge", 0.875, 0.375, 0.298], ["Ge", 0.625, 0.625, 0.298], ["Ge", 0.875, 0.875, 0.298], ["Ge", 0.0041, 0.9959, 0.257], ["Ge", 0.2459, 0.2541, 0.257], ["Ge", 0.0041, 0.4959, 0.257], ["Ge", 0.2459, 0.7541, 0.257], ["Ge", 0.5041, 0.9959, 0.257], ["Ge", 0.7459, 0.2541, 0.257], ["Ge", 0.5041, 0.4959, 0.257], ["Ge", 0.7459, 0.7541, 0.257], ["Ge", 0.125, 0.375, 0.2133], ["Sn", 0.375, 0.125, 0.2133], ["Ge", 0.125, 0.875, 0.2133], ["Sn", 0.375, 0.625, 0.2133], ["Ge", 0.625, 0.375, 0.2133], ["Sn", 0.875, 0.125, 0.2133], ["Ge", 0.625, 0.875, 0.2133], ["Sn", 0.875, 0.625, 0.2133], ["Ge", 0.0041, 0.2541, 0.1695], ["Ge", 0.2459, 0.9959, 0.1695], ["Ge", 0.0041, 0.7541, 0.1695], ["Ge", 0.2459, 0.4959, 0.1695], ["Ge", 0.5041, 0.2541, 0.1695], ["Ge", 0.7459, 0.9959, 0.1695], ["Ge", 0.5041, 0.7541, 0.1695], ["Ge", 0.7459, 0.4959, 0.1695], ["Ge", 0.125, 0.125, 0.1285], ["Ge", 0.375, 0.375, 0.1285], ["Ge", 0.125, 0.625, 0.1285], ["Ge", 0.375, 0.875, 0.1285], ["Ge", 0.625, 0.125, 0.1285], ["Ge", 0.875, 0.375, 0.1285], ["Ge", 0.625, 0.625, 0.1285], ["Ge", 0.875, 0.875, 0.1285], ["Ge", 0.0135, 0.9969, 0.0877], ["Ge", 0.2418, 0.2535, 0.0886], ["Ge", 0.9822, 0.5178, 0.0911], ["Ge", 0.2575, 0.7455, 0.0891], ["Ge", 0.4949, 0.0091, 0.0866], ["Ge", 0.7583, 0.2414, 0.0847], ["Ge", 0.5145, 0.4904, 0.0863], ["Ge", 0.74, 0.7603, 0.0848], ["Ge", 0.0972, 0.3778, 0.0592], ["Sn", 0.3641, 0.1335, 0.038], ["Ge", 0.1514, 0.8789, 0.0476], ["Sn", 0.3959, 0.6277, 0.0423], ["Ge", 0.6389, 0.3715, 0.0422], ["Sn", 0.8862, 0.0975, 0.0344], ["Ge", 0.6219, 0.8961, 0.0428], ["Sn", 0.8695, 0.6406, 0.0374], ["Ge", 0.9803, 0.2869, 0.0079], ["Ge", 0.3062, 0.9469, 0.9974], ["Ge", 0.9934, 0.8116, 0.0079], ["Ge", 0.2259, 0.4958, 0.023], ["Ge", 0.5246, 0.2444, 0.9981], ["Ge", 0.7141, 0.0277, 0.9902], ["Ge", 0.4717, 0.8067, 0.003], ["Ge", 0.7656, 0.481, 0.9924], ["O", 0.5833, 0.0961, 0.6593], ["O", 0.1231, 0.2146, 0.7856], ["O", 0.996, 0.1842, 0.6122], ["Si", 0.4038, 0.5907, 0.5108], ["O", 0.2818, 0.2904, 0.4742], ["Si", 0.7635, 0.3048, 0.5485], ["O", 0.7788, 0.7233, 0.8125], ["O", 0.4717, 0.5131, 0.4792], ["O", 0.4961, 0.0763, 0.8375], ["Hf", 0.4138, 0.6705, 0.921], ["Si", 0.7881, 0.8893, 0.6044], ["O", 0.5253, 0.5384, 0.7384], ["O", 0.1421, 0.6051, 0.9993], ["Hf", 0.0734, 0.7413, 0.6799], ["O", 0.1188, 0.116, 0.4451], ["Si", 0.4583, 0.7887, 0.8316], ["O", 0.0886, 0.184, 0.8693], ["O", 0.0978, 0.3986, 0.7245], ["O", 0.2941, 0.8662, 0.4648], ["O", 0.9065, 0.6235, 0.6602], ["O", 0.8844, 0.3693, 0.5405], ["O", 0.6192, 0.1425, 0.9769], ["O", 0.1594, 0.3281, 0.558], ["O", 0.4295, 0.5457, 0.9658], ["O", 0.9529, 0.6168, 0.7804], ["O", 0.6824, 0.2773, 0.8162], ["O", 0.4277, 0.729, 0.5085], ["O", 0.5428, 0.2634, 0.8759], ["O", 0.6786, 0.3812, 0.5753], ["Si", 0.6008, 0.3523, 0.8451], ["Si", 0.1291, 0.6619, 0.9558], ["O", 0.3572, 0.3654, 0.5933], ["O", 0.8698, 0.1934, 0.4704], ["O", 0.7784, 0.8666, 0.8758], ["O", 0.0708, 0.4492, 0.8021], ["Si", 0.0782, 0.8664, 0.7717], ["Si", 0.1138, 0.1094, 0.6193], ["O", 0.2931, 0.334, 0.8509], ["O", 0.2805, 0.4145, 0.9199], ["O", 0.0951, 0.0315, 0.6588], ["Si", 0.0699, 0.0326, 0.7052], ["O", 0.7609, 0.4829, 0.6368], ["O", 0.4501, 0.6553, 0.6786], ["Si", 0.188, 0.0996, 0.7737], ["O", 0.8043, 0.1295, 0.6471], ["O", 0.7149, 0.5174, 0.9448], ["Si", 0.9713, 0.6061, 0.6171], ["O", 0.2577, 0.5292, 0.7618], ["O", 0.2512, 0.6874, 0.9359], ["O", 0.9296, 0.9716, 0.4586], ["O", 0.3143, 0.0983, 0.793], ["O", 0.7952, 0.1902, 0.5737], ["O", 0.6951, 0.6596, 0.8829], ["O", 0.0162, 0.8485, 0.5419], ["O", 0.546, 0.0924, 0.5346], ["Si", 0.3721, 0.0215, 0.8276], ["O", 0.5805, 0.7651, 0.731], ["O", 0.159, 0.7601, 0.7819], ["Si", 0.7132, 0.766, 0.8519], ["Hf", 0.9555, 0.4583, 0.752], ["O", 0.2551, 0.1682, 0.9263], ["Si", 0.3781, 0.4204, 0.9573], ["Si", 0.6883, 0.1824, 0.6678], ["O", 0.2761, 0.5094, 0.6857], ["O", 0.8991, 0.6004, 0.5766], ["O", 0.0527, 0.7786, 0.9613], ["Si", 0.5533, 0.6457, 0.7097], ["O", 0.4585, 0.0102, 0.6013], ["O", 0.8752, 0.5181, 0.8898], ["O", 0.677, 0.4388, 0.8712], ["O", 0.7357, 0.1938, 0.7123], ["Si", 0.869, 0.7313, 0.7764], ["O", 0.5102, 0.7712, 0.9552], ["Si", 0.9503, 0.1715, 0.8819], ["Hf", 0.131, 0.2817, 0.9236], ["O", 0.0474, 0.5904, 0.5232], ["O", 0.0772, 0.4109, 0.8812], ["O", 0.4047, 0.7663, 0.8738], ["O", 0.9588, 0.2391, 0.9225], ["O", 0.4427, 0.5434, 0.5529], ["O", 0.4471, 0.6773, 0.8036], ["Si", 0.6457, 0.1233, 0.5038], ["O", 0.8712, 0.3407, 0.7789], ["O", 0.6874, 0.2567, 0.5123], ["Si", 0.5468, 0.1242, 0.8785], ["O", 0.0418, 0.4852, 0.6127], ["O", 0.9747, 0.0709, 0.526], ["O", 0.0883, 0.6106, 0.7156], ["Si", 0.3244, 0.0553, 0.913], ["O", 0.39, 0.8935, 0.8107], ["Si", 0.5674, 0.9844, 0.6305], ["Si", 0.7395, 0.5334, 0.8978], ["O", 0.4386, 0.5213, 0.8881], ["O", 0.5754, 0.8755, 0.6587], ["O", 0.8303, 0.4824, 0.7133], ["Si", 0.0117, 0.5344, 0.8895], ["Si", 0.7909, 0.5536, 0.6761], ["O", 0.8163, 0.1233, 0.7805], ["Hf", 0.1327, 0.6098, 0.8103], ["Si", 0.8693, 0.1306, 0.6065], ["Hf", 0.425, 0.5271, 0.7842], ["O", 0.7959, 0.8031, 0.5684], ["O", 0.756, 0.0349, 0.508], ["O", 0.9484, 0.0866, 0.7182], ["O", 0.2654, 0.5731, 0.5058], ["Hf", 0.0298, 0.4396, 0.5572], ["O", 0.8873, 0.2333, 0.8451], ["O", 0.8137, 0.8464, 0.6479], ["O", 0.0715, 0.8898, 0.72], ["O", 0.128, 0.7035, 0.4603], ["O", 0.6769, 0.0774, 0.8833], ["O", 0.4636, 0.079, 0.9137], ["O", 0.2188, 0.198, 0.6188], ["Hf", 0.9048, 0.7218, 0.5334], ["O", 0.6467, 0.3025, 0.6495], ["O", 0.8983, 0.9909, 0.5925], ["O", 0.7496, 0.9656, 0.945], ["O", 0.2952, 0.0193, 0.8678], ["O", 0.9487, 0.8446, 0.7858], ["O", 0.5146, 0.911, 0.4727], ["O", 0.7496, 0.9746, 0.7255], ["O", 0.8989, 0.0446, 0.8894], ["O", 0.1813, 0.0882, 0.7261], ["Si", 0.8129, 0.0939, 0.7343], ["O", 0.6765, 0.6334, 0.6838], ["Hf", 0.7061, 0.8343, 0.698], ["O", 0.3747, 0.9441, 0.5328], ["Si", 0.7739, 0.9878, 0.8988], ["O", 0.0486, 0.634, 0.8592], ["Si", 0.185, 0.5053, 0.7209], ["O", 0.2374, 0.7302, 0.671], ["O", 0.64, 0.6322, 0.4471], ["Si", 0.3249, 0.4547, 0.8735], ["O", 0.2914, 0.9559, 0.9455], ["O", 0.2952, 0.3883, 0.9941], ["O", 0.1205, 0.0164, 0.5835], ["O", 0.5063, 0.4177, 0.8179], ["O", 0.34, 0.1624, 0.5575], ["O", 0.0531, 0.7184, 0.6229], ["O", 0.6787, 0.9743, 0.6005], ["O", 0.8858, 0.398, 0.4385], ["O", 0.0535, 0.5662, 0.9331], ["O", 0.8242, 0.7282, 0.4834], ["Si", 0.0115, 0.9762, 0.5578], ["Si", 0.1402, 0.5882, 0.4864], ["O", 0.3326, 0.5856, 0.6172], ["O", 0.2668, 0.5465, 0.8422], ["O", 0.1012, 0.4763, 0.4621], ["O", 0.5927, 0.8198, 0.8379], ["Hf", 0.1338, 0.3143, 0.831], ["Si", 0.4018, 0.8614, 0.4954], ["Si", 0.4149, 0.4921, 0.5954], ["Si", 0.3252, 0.6233, 0.6625], ["Si", 0.2691, 0.2655, 0.5793], ["Si", 0.4285, 0.0533, 0.5568], ["O", 0.8827, 0.3843, 0.9852], ["O", 0.5324, 0.4808, 0.6211], ["O", 0.1199, 0.9863, 0.7895], ["O", 0.6086, 0.1206, 0.4576], ["Si", 0.6523, 0.4112, 0.6203], ["O", 0.1038, 0.2741, 0.9797], ["O", 0.9081, 0.9356, 0.0051], ["O", 0.4751, 0.3198, 0.9562], ["Si", 0.8822, 0.0671, 0.4896], ["Si", 0.8123, 0.2429, 0.8051], ["O", 0.8288, 0.7438, 0.7318]]}, "structure_after_r2scan": {"lattice_angstrom": [[11.592, 0.0, 0.0], [0.0, 11.592, 0.0], [0.0, 0.0, 34.198]], "sites_fractional": [["Ge", 0.0193, 0.0171, 0.4192], ["Ge", 0.2253, 0.2177, 0.4339], ["Ge", 0.0018, 0.4513, 0.4191], ["Ge", 0.2232, 0.7538, 0.4281], ["Ge", 0.5245, 0.9904, 0.4299], ["Ge", 0.7939, 0.2579, 0.4274], ["Ge", 0.5268, 0.5204, 0.4282], ["Ge", 0.751, 0.7131, 0.435], ["Ge", 0.1396, 0.3485, 0.3793], ["Sn", 0.3759, 0.1136, 0.3877], ["Ge", 0.1232, 0.8736, 0.3807], ["Sn", 0.3713, 0.6265, 0.3861], ["Ge", 0.6288, 0.3656, 0.39], ["Sn", 0.8779, 0.1241, 0.3745], ["Ge", 0.6439, 0.8655, 0.3874], ["Sn", 0.8892, 0.6176, 0.3841], ["Ge", 0.0079, 0.2562, 0.335], ["Ge", 0.2483, 0.9958, 0.3395], ["Ge", 0.0024, 0.7541, 0.3386], ["Ge", 0.2465, 0.4939, 0.3402], ["Ge", 0.5032, 0.2511, 0.343], ["Ge", 0.7415, 0.9885, 0.3384], ["Ge", 0.5056, 0.7566, 0.342], ["Ge", 0.745, 0.4917, 0.3423], ["Ge", 0.125, 0.125, 0.298], ["Ge", 0.375, 0.375, 0.298], ["Ge", 0.125, 0.625, 0.298], ["Ge", 0.375, 0.875, 0.298], ["Ge", 0.625, 0.125, 0.298], ["Ge", 0.875, 0.375, 0.298], ["Ge", 0.625, 0.625, 0.298], ["Ge", 0.875, 0.875, 0.298], ["Ge", 0.0041, 0.9959, 0.257], ["Ge", 0.2459, 0.2541, 0.257], ["Ge", 0.0041, 0.4959, 0.257], ["Ge", 0.2459, 0.7541, 0.257], ["Ge", 0.5041, 0.9959, 0.257], ["Ge", 0.7459, 0.2541, 0.257], ["Ge", 0.5041, 0.4959, 0.257], ["Ge", 0.7459, 0.7541, 0.257], ["Ge", 0.125, 0.375, 0.2133], ["Sn", 0.375, 0.125, 0.2133], ["Ge", 0.125, 0.875, 0.2133], ["Sn", 0.375, 0.625, 0.2133], ["Ge", 0.625, 0.375, 0.2133], ["Sn", 0.875, 0.125, 0.2133], ["Ge", 0.625, 0.875, 0.2133], ["Sn", 0.875, 0.625, 0.2133], ["Ge", 0.0041, 0.2541, 0.1695], ["Ge", 0.2459, 0.9959, 0.1695], ["Ge", 0.0041, 0.7541, 0.1695], ["Ge", 0.2459, 0.4959, 0.1695], ["Ge", 0.5041, 0.2541, 0.1695], ["Ge", 0.7459, 0.9959, 0.1695], ["Ge", 0.5041, 0.7541, 0.1695], ["Ge", 0.7459, 0.4959, 0.1695], ["Ge", 0.125, 0.125, 0.1285], ["Ge", 0.375, 0.375, 0.1285], ["Ge", 0.125, 0.625, 0.1285], ["Ge", 0.375, 0.875, 0.1285], ["Ge", 0.625, 0.125, 0.1285], ["Ge", 0.875, 0.375, 0.1285], ["Ge", 0.625, 0.625, 0.1285], ["Ge", 0.875, 0.875, 0.1285], ["Ge", 0.0103, 0.9982, 0.0873], ["Ge", 0.2414, 0.2529, 0.0885], ["Ge", 0.9807, 0.5179, 0.0907], ["Ge", 0.255, 0.7467, 0.09], ["Ge", 0.4937, 0.0075, 0.0862], ["Ge", 0.7576, 0.2412, 0.084], ["Ge", 0.5123, 0.4908, 0.0866], ["Ge", 0.7389, 0.7589, 0.0841], ["Ge", 0.0964, 0.377, 0.059], ["Sn", 0.3595, 0.1291, 0.037], ["Ge", 0.1458, 0.876, 0.0476], ["Sn", 0.3874, 0.6253, 0.0434], ["Ge", 0.6321, 0.3678, 0.0407], ["Sn", 0.8856, 0.0939, 0.0308], ["Ge", 0.6143, 0.8889, 0.042], ["Sn", 0.8657, 0.6376, 0.0352], ["Ge", 0.9778, 0.2898, 0.0076], ["Ge", 0.2977, 0.9409, 0.9981], ["Ge", 0.9916, 0.8075, 0.0069], ["Ge", 0.2241, 0.4912, 0.0214], ["Ge", 0.5191, 0.2366, 0.9971], ["Ge", 0.7071, 0.0197, 0.9909], ["Ge", 0.4614, 0.7993, 0.0023], ["Ge", 0.7573, 0.4755, 0.9911], ["O", 0.5615, 0.0595, 0.6601], ["O", 0.1238, 0.2219, 0.7811], ["O", 0.9768, 0.1585, 0.6135], ["Si", 0.3942, 0.5691, 0.5068], ["O", 0.2769, 0.2882, 0.4722], ["Si", 0.75, 0.2886, 0.5474], ["O", 0.7749, 0.7012, 0.8161], ["O", 0.4625, 0.4962, 0.4741], ["O", 0.4754, 0.0606, 0.837], ["Hf", 0.4, 0.6577, 0.9192], ["Si", 0.7665, 0.8676, 0.6035], ["O", 0.4881, 0.523, 0.7361], ["O", 0.1347, 0.5892, 0.9951], ["Hf", 0.0904, 0.7747, 0.6693], ["O", 0.1143, 0.1118, 0.4438], ["Si", 0.444, 0.7737, 0.8287], ["O", 0.0544, 0.1788, 0.8612], ["O", 0.0599, 0.4307, 0.7179], ["O", 0.2788, 0.8469, 0.4645], ["O", 0.871, 0.5941, 0.6581], ["O", 0.8701, 0.3548, 0.5395], ["O", 0.6107, 0.1319, 0.9761], ["O", 0.1369, 0.3068, 0.5574], ["O", 0.4229, 0.5318, 0.9609], ["O", 0.9419, 0.6124, 0.7757], ["O", 0.6563, 0.2734, 0.8092], ["O", 0.4189, 0.7076, 0.5051], ["O", 0.5275, 0.2493, 0.8728], ["O", 0.6643, 0.3639, 0.574], ["Si", 0.5785, 0.3405, 0.8415], ["Si", 0.1156, 0.6511, 0.953], ["O", 0.3388, 0.3409, 0.5885], ["O", 0.8589, 0.1835, 0.4687], ["O", 0.7523, 0.8511, 0.8763], ["O", 0.0481, 0.443, 0.7998], ["Si", 0.0528, 0.8648, 0.7717], ["Si", 0.0952, 0.0847, 0.6189], ["O", 0.2721, 0.3078, 0.8538], ["O", 0.2698, 0.399, 0.9192], ["O", 0.0779, 0.0022, 0.6587], ["Si", 0.0474, 0.0249, 0.7057], ["O", 0.7301, 0.4409, 0.6416], ["O", 0.4358, 0.6295, 0.6709], ["Si", 0.1696, 0.0958, 0.772], ["O", 0.7785, 0.1061, 0.6448], ["O", 0.7049, 0.4989, 0.9423], ["Si", 0.9482, 0.5871, 0.6189], ["O", 0.2276, 0.539, 0.7566], ["O", 0.234, 0.6657, 0.9293], ["O", 0.922, 0.9638, 0.4566], ["O", 0.2935, 0.0786, 0.7918], ["O", 0.782, 0.1728, 0.5718], ["O", 0.6694, 0.6442, 0.8825], ["O", 0.9954, 0.8314, 0.5393], ["O", 0.5305, 0.0778, 0.533], ["Si", 0.3524, 0.0039, 0.8268], ["O", 0.5454, 0.7488, 0.7266], ["O", 0.1355, 0.7625, 0.7844], ["Si", 0.6948, 0.7487, 0.8515], ["Hf", 0.9276, 0.4456, 0.7538], ["O", 0.2214, 0.1453, 0.9234], ["Si", 0.3692, 0.406, 0.9558], ["Si", 0.6603, 0.1544, 0.6654], ["O", 0.244, 0.5164, 0.679], ["O", 0.8844, 0.5766, 0.5761], ["O", 0.0535, 0.7744, 0.9607], ["Si", 0.5247, 0.626, 0.7068], ["O", 0.4391, 0.9908, 0.599], ["O", 0.8555, 0.5095, 0.8836], ["O", 0.6567, 0.4269, 0.8672], ["O", 0.7085, 0.177, 0.7093], ["Si", 0.8483, 0.7208, 0.7765], ["O", 0.4907, 0.7629, 0.9539], ["Si", 0.9236, 0.1558, 0.8799], ["Hf", 0.1115, 0.2707, 0.9201], ["O", 0.0388, 0.5781, 0.5237], ["O", 0.0601, 0.4057, 0.8803], ["O", 0.3989, 0.7562, 0.8722], ["O", 0.943, 0.2212, 0.9207], ["O", 0.4333, 0.5151, 0.5479], ["O", 0.4198, 0.6624, 0.8015], ["Si", 0.6304, 0.1096, 0.5022], ["O", 0.8646, 0.3122, 0.7801], ["O", 0.6744, 0.2418, 0.5107], ["Si", 0.5257, 0.1109, 0.8779], ["O", 0.028, 0.4715, 0.6134], ["O", 0.9584, 0.0564, 0.5252], ["O", 0.0868, 0.6518, 0.7064], ["Si", 0.3017, 0.0379, 0.9121], ["O", 0.3748, 0.8785, 0.8082], ["Si", 0.5456, 0.9558, 0.6282], ["Si", 0.7207, 0.5181, 0.8953], ["O", 0.418, 0.5122, 0.8829], ["O", 0.5531, 0.8419, 0.6536], ["O", 0.7983, 0.4662, 0.7167], ["Si", 0.9916, 0.5283, 0.8879], ["Si", 0.7621, 0.5266, 0.677], ["O", 0.786, 0.1055, 0.7782], ["Hf", 0.113, 0.6034, 0.8075], ["Si", 0.849, 0.1094, 0.6055], ["Hf", 0.3921, 0.5131, 0.7833], ["O", 0.7788, 0.7795, 0.5681], ["O", 0.742, 0.0217, 0.5045], ["O", 0.9238, 0.0792, 0.7156], ["O", 0.2553, 0.5543, 0.5022], ["Hf", 0.0134, 0.4268, 0.5579], ["O", 0.8376, 0.2095, 0.8474], ["O", 0.7924, 0.8293, 0.6472], ["O", 0.0534, 0.8867, 0.7208], ["O", 0.1153, 0.6794, 0.4565], ["O", 0.6534, 0.0598, 0.8841], ["O", 0.4382, 0.073, 0.9127], ["O", 0.2004, 0.1728, 0.6168], ["Hf", 0.8888, 0.7008, 0.5333], ["O", 0.6073, 0.2632, 0.6428], ["O", 0.8763, 0.9706, 0.5904], ["O", 0.7324, 0.9501, 0.9457], ["O", 0.2756, 0.9973, 0.8669], ["O", 0.9215, 0.8399, 0.7829], ["O", 0.5006, 0.8888, 0.4681], ["O", 0.7288, 0.958, 0.7211], ["O", 0.8785, 0.0267, 0.8889], ["O", 0.1598, 0.0853, 0.724], ["Si", 0.7866, 0.0785, 0.7319], ["O", 0.6517, 0.6119, 0.6833], ["Hf", 0.6811, 0.8128, 0.6967], ["O", 0.3662, 0.9228, 0.5301], ["Si", 0.7528, 0.9723, 0.8994], ["O", 0.0365, 0.6241, 0.8572], ["Si", 0.156, 0.5297, 0.715], ["O", 0.2448, 0.7387, 0.6546], ["O", 0.6326, 0.6215, 0.4426], ["Si", 0.3095, 0.4345, 0.8717], ["O", 0.2777, 0.9411, 0.9461], ["O", 0.2946, 0.3789, 0.9948], ["O", 0.0989, 0.9908, 0.5834], ["O", 0.4775, 0.4024, 0.8158], ["O", 0.3177, 0.138, 0.5543], ["O", 0.0205, 0.7073, 0.6226], ["O", 0.6572, 0.9519, 0.5979], ["O", 0.8694, 0.3885, 0.4337], ["O", 0.0233, 0.5674, 0.9315], ["O", 0.8138, 0.7122, 0.4825], ["Si", 0.9896, 0.9578, 0.5563], ["Si", 0.1272, 0.57, 0.4857], ["O", 0.3139, 0.564, 0.6092], ["O", 0.2478, 0.5107, 0.8347], ["O", 0.0785, 0.4566, 0.4641], ["O", 0.581, 0.7974, 0.8305], ["Hf", 0.1171, 0.3116, 0.8291], ["Si", 0.3911, 0.8402, 0.4929], ["Si", 0.3975, 0.4671, 0.5902], ["Si", 0.3109, 0.6141, 0.6532], ["Si", 0.2481, 0.2412, 0.5769], ["Si", 0.4127, 0.0341, 0.5545], ["O", 0.8736, 0.3791, 0.9846], ["O", 0.5096, 0.4549, 0.618], ["O", 0.0861, 0.9915, 0.7872], ["O", 0.5899, 0.1072, 0.4564], ["Si", 0.6262, 0.3809, 0.6188], ["O", 0.0925, 0.2938, 0.9748], ["O", 0.9062, 0.9308, 0.0022], ["O", 0.4659, 0.305, 0.954], ["Si", 0.8694, 0.0565, 0.4877], ["Si", 0.785, 0.2239, 0.8041], ["O", 0.7865, 0.7264, 0.7351]]}, "definitions": "The barrier for holes is the channel's valence edge less the insulator's, and that for electrons is the insulator's conduction edge less the channel's. By our own rule, the glass's valence edge passes over one filled level for every 20 anions, which in oxides usually puts it 0.2 to 0.7 eV under the highest, and with nitrogen can put it further. Its conduction edge passes over up to as many empty levels that are spread over fewer than ten atoms.", "notes_on_the_results": {"caveats": ["The channel has next to no gap in this calculation, and any that the real one has would lower the barrier for electrons."]}, "run_times": ["r²SCAN and HSE06 on the channel's crystal in our DFT code (8 atoms): 55 s on 16 vCPUs (Intel Xeon).", "melt, quench and vibrations of the glass with PET-MAD, 6 runs (105 atoms): 878 to 936 s each on 4 vCPUs (Intel Xeon).", "r²SCAN relaxation of the glass in our DFT code, 6 runs (105 atoms): 92 to 231 s each on 16 vCPUs (AMD EPYC, Intel Xeon).", "levels of the glass in our DFT code, once with HSE06 and twice with dielectric-dependent PBE0, 6 runs (105 atoms): 227 to 608 s each on 16 vCPUs (AMD EPYC, Intel Xeon).", "melt and quench of the insulator on the channel with PET-MAD, 10 runs (254 atoms): 871 to 1,329 s each on 16 vCPUs (AMD EPYC, Intel Xeon).", "r²SCAN relaxation of the stack in our DFT code, 10 runs (254 atoms): 253 to 1,025 s each on 16 vCPUs (AMD EPYC, Intel Xeon)."]}